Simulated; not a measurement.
{"formula": "ZrPt", "space_group": "Pm-3m", "property": "relaxed structure and formation energy", "method": {"name": "r²SCAN", "program": "our DFT code", "known_error": "On alloys and other crystals with few anions or none in our tests, it missed measured formation enthalpies by 0.05 eV per atom and volumes by 1.5% on average. Its competing phases and elements may have used one too. Put on one zero, their energies agreed within 0.13 meV per atom in nine of ten, but about one magnetic run in fifty ended in another state."}, "notes": ["A learned potential took the relaxation's first steps, and DFT finished it. No distortion of lower symmetry was looked for, except any that an order of spins or orbitals brings, so the crystal may be unstable against one.", "The values with spin–orbit coupling rest on a further run, with no atom moved. All the others leave it out. In our tests on six compounds, our DFT code and VASP differed by 0.01 eV per atom on average in the coupling's effect on the formation energy.", "The hull is built from a list of measured and predicted phases of these elements, in the same method. Most of those were relaxed by a learned potential and then loosely by DFT, which in a few left the potential's cell as it was.", "In our tests the cohesive energies of 22 transition metals missed by 0.4 eV per atom on average, and a compound carries its elements' errors in proportion.", "The states at the Fermi level are averaged over about 0.1 eV.", "The formation energy is relative to ω-Zr (lower in r²SCAN than its usual form) and fcc Pt.", "A real form can lie above another if it is made at high pressure or temperature. DFT can also misrank two forms, as r²SCAN puts rutile above anatase, and hcp Co above bcc."], "structure": {"cell": {"a": 3.342}, "sites": [["Zr", "1a", 0, 0, 0], ["Pt", "1b", 0.5, 0.5, 0.5]], "relaxed_in": "r²SCAN", "before_relaxation": {"source": "a calculated one from the Materials Project", "space_group": "Pm-3m", "cell": {"a": 3.36}, "sites": [["Zr", "1a", 0, 0, 0], ["Pt", "1b", 0.5, 0.5, 0.5]]}}, "values": {"formation_energy_eV_per_atom": -0.975, "energy_above_hull_meV_per_atom": 231, "cohesive_energy_eV_per_atom": 6.66, "band_gap_eV": 0.0, "states_at_fermi_level_per_eV_per_atom": 0.94, "unenhanced_sommerfeld_coefficient_mJ_per_K2_per_mol_of_atoms": 2.23, "density_g_per_cm3": 12.74, "volume_Å3_per_atom": 18.67, "magnetic_order": "none", "formation_energy_with_spin_orbit_eV_per_atom": -0.959, "band_gap_with_spin_orbit_eV": 0.0, "states_at_fermi_level_with_spin_orbit_per_eV_per_atom": 0.89, "dimensions_of_bonding": 3, "is_polar": false, "nearest_neighbours_Å": {"Zr–Pt": 2.89}, "neighbours": {"Zr": "8 Pt at 2.89 Å and 6 Zr at 3.34 Å", "Pt": "8 Zr at 2.89 Å and 6 Pt at 3.34 Å"}, "lowest_mixture_of_other_formulas": [{"formula": "Zr7Pt10", "space_group": "Cmce", "share_of_atoms": 0.586, "formation_energy_eV_per_atom": -1.187, "structure_is_from": "the Materials Project"}, {"formula": "Zr5Pt3", "space_group": "P6_3/mcm", "share_of_atoms": 0.414, "formation_energy_eV_per_atom": -0.904, "structure_is_from": "the Materials Project"}], "energy_above_that_mixture_meV_per_atom": 95}, "measured": ["Measured on PtZr (Cmcm): band gap 0 eV (a metal, no gap).", "Measured on PtZr (A3): band gap 0 eV (a metal, no gap).", "Measured on PtZr (Cmcm): formation enthalpy -190 kJ/mol.", "Measured on PtZr (Cmcm): formation enthalpy -190 kJ/mol, or -0.99 eV/atom.", "Measured: volume 18.13 Å³/atom (diffraction)."], "notes_on_the_results": {"notes": ["The crystal lies 231 meV per atom above another structure of this formula, one from the Materials Project in space group Cmcm. That structure has a formation energy of −1.207 eV per atom and 19.1 Å³ per atom, and is listed with 4 atoms in its primitive cell. On its own mesh of k-points, that structure's gap is zero in r²SCAN. The Materials Project or the COD lists a sample in that space group.", "The relaxed crystal is itself among the listed phases, one from the Materials Project, and the Materials Project or the COD lists a sample in its space group.", "No lower state came from starting with parallel or opposed spins."]}, "run_times": {"relaxation_and_ground_state": ["Our DFT code, r²SCAN single point, 13 runs: from 4 s (2 atoms, 1,458 k-points, light settings) to 11 s (4 atoms, 1,024 k-points, spin-polarised, light settings) on 4 vCPUs (AMD EPYC), summing to 90 s.", "Our DFT code, r²SCAN relaxation, 2 runs (2 atoms): 8 s (2,916 k-points, 5 steps) and 10 s (5,488 k-points, 4 steps) on 4 vCPUs (AMD EPYC).", "Our DFT code, r²SCAN single point with band energies (2 atoms, 1,372 k-points, bands at 204 k-points): 7 s on 4 vCPUs (AMD EPYC).", "Our DFT code, r²SCAN single point with density of states (2 atoms, 3,456 k-points): 7 s on 4 vCPUs (AMD EPYC).", "Our DFT code, r²SCAN+SOC single point with density of states (2 atoms, 3,456 k-points): 12 s on 4 vCPUs (AMD EPYC).", "Together these used 8.9 vCPU-minutes."]}}